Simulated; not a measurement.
{"formula": "V2CrPd6", "space_group": "Fmmm", "property": "Bader charges", "method": {"name": "r²SCAN, with Bader's analysis of the density", "program": "our DFT code", "known_error": "In our tests on over 100 crystals, our DFT code's and VASP's mean charges of an element differed by 0.01 e in the median, and by about 0.3 e at most, in perchlorates, where our DFT code's match a calculation with all the electrons."}, "notes": ["A Bader charge is not an oxidation state: in a salt it's usually smaller, and in an alloy it also counts how the atoms share the space.", "Our own script averages the atoms' charges, and gives any maximum of the density on a bond between two like atoms of a non-metal or metalloid to those atoms.", "Electrons between the atoms, as in an electride, count as an atom's unless the density has a maximum there.", "The remaining notes are on the crystal's structure and ground state.", "r²SCAN puts the magnetic metals Cr, Fe and Co too low in energy beside many of their compounds, so one that has been made can seem unstable, most of all where that element is among its competing phases.", "r²SCAN can give a metal moments that are too large, or that the real one lacks, and can choose the wrong order."], "values": {"mean_charges_e": {"V": 1.08, "Cr": 0.81, "Pd": -0.49}, "mean_basin_volumes_Å3": {"V": 10.4, "Cr": 10.9, "Pd": 16.6}}, "structure": {"cell": {"a": 3.887, "b": 11.578, "c": 11.674}, "sites": [["V", "8i", 0, 0, 0.3341], ["Cr", "4a", 0, 0, 0], ["Pd", "8h", 0, 0.3389, 0], ["Pd", "16m", 0, 0.1599, 0.1673]], "relaxed_in": "r²SCAN", "starting_structure": "a calculated one from the Alexandria database"}, "ground_state": {"method": "r²SCAN", "program": "our DFT code", "energy_above_hull_meV_per_atom": 15, "magnetic_order": "antiferromagnetic"}, "run_times": {"this_property": ["Our DFT code, r²SCAN single point with Bader charges (18 atoms, 324 k-points, spin-polarised): 55 s on 16 vCPUs (AMD EPYC)."]}}